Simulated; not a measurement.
{"formula": "MgMoO4", "space_group": "I4_1/amd", "property": "band gap under pressure", "method": {"name": "r²SCAN, from cells of slightly less and more volume with the shape and atoms relaxed, at 0 K", "program": "dft", "known_error": "In our tests of r²SCAN on nine mostly stiff crystals without moments, the gap's dE/d ln V was on average 1.0 eV from the measured one and its dE/dP 7 meV per GPa, though a soft crystal's error per GPa can be many times that."}, "notes": ["The remaining notes are on the crystal's structure and ground state.", "In a wide-gap oxide of Ti, V, Nb, Ta, Mo or W, the gap in r²SCAN is typically 0 to 15% below the measured edge of absorption, by our tests."], "caution": "Some of these results are doubtful; see the notes after them.", "values": {"gap_slope_with_pressure_meV_per_GPa": -7.4, "gap_slope_with_log_volume_eV": 0.72, "least_direct_gap_slope_with_log_volume_eV": 0.72, "hydrostatic_bulk_modulus_GPa": 96.9}, "structure": {"origin_choice": 2, "cell": {"a": 6.725, "c": 6.638}, "sites": [["Mg", "4a", 0, 0.75, 0.125], ["Mo", "4b", 0, 0.25, 0.375], ["O", "16h", 0, 0.0402, 0.2152]], "relaxed_in": "r²SCAN", "starting_structure": "a guess, made by putting other elements into a known structure and scaling its cell"}, "ground_state": {"method": "r²SCAN", "program": "dft", "energy_above_hull_meV_per_atom": 88, "band_gap_eV": 4.12, "magnetic_order": "none"}, "notes_on_the_results": {"notes": ["With 2% less and more volume (steps of 0.02 in ln V), and the shape and atoms relaxed, the pressure changes by +2.07 and −1.81 GPa, which is a bulk modulus of 96.9 GPa. Each 1% of volume changes a by 0.18% and c by 0.64%.", "The r²SCAN gap changes by −13 meV when squeezed and by +15 meV when stretched, so dE/d ln V is 0.72 eV and dE/dP is −7.4 meV per GPa.", "The gap stays direct, so the least direct gap has nearly the same slope.", "Its elastic constants didn't settle whether the structure is mechanically stable, and these results are for it with its symmetry kept.", "A slope of under 1 eV in the volume is within the method's error, so even its sign is unsure.", "The remaining notes are on the crystal's structure and ground state.", "The crystal lies 88 meV per atom above another structure of this formula, a measured one (COD 2300504) in space group C2/m."]}, "run_times": {"this_property": ["r²SCAN relaxation in a fixed cell, 7 runs (12 atoms, 256 k-points): from 5 s (1 step) to 10 s (4 steps) on 16 vCPUs (AMD EPYC), summing to 49 s.", "r²SCAN single point with band energies, 3 runs (12 atoms, 4×4×4 k-mesh, bands at 38 k-points): 9 to 10 s each on 4 vCPUs (AMD EPYC), summing to 28 s.", "Together these used 15 vCPU-minutes."]}}